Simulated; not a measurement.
{"formula": "YSiBO5", "space_group": "P3_1", "property": "band gap", "method": {"name": "HSE06, without phonons or spin–orbit coupling, but for the values that name the coupling", "program": "dft"}, "caution": "The crystal's structure or ground state is in some doubt; see the notes after the results.", "values": {"band_gap_eV": 7.2, "gap_type": "indirect", "valence_top_at": "K", "conduction_bottom_at": "Γ", "least_direct_gap_eV": 7.27, "least_direct_gap_at": "Γ", "band_gap_with_spin_orbit_eV": 7.2}, "structure": {"cell": {"a": 6.661, "c": 6.535}, "sites": [["Y", "3a", 0.0011, 0.4217, 0], ["Si", "3a", 0.001, 0.4265, 0.4972], ["B", "3a", 0.1183, 0.1005, 0.3655], ["O", "3a", 0.0749, 0.0149, 0.5719], ["O", "3a", 0.1424, 0.3376, 0.3482], ["O", "3a", 0.1501, 0.613, 0.67], ["O", "3a", 0.359, 0.1615, 0.3066], ["O", "3a", 0.5189, 0.3803, 0.6622]], "relaxed_in": "r²SCAN", "starting_structure": "a guess, made by putting other elements into another crystal's structure, and relaxing or resizing it with learned potentials"}, "ground_state": {"method": "r²SCAN", "program": "dft", "energy_above_hull_meV_per_atom": 18, "band_gap_eV": 6.04, "magnetic_order": "none"}, "notes_on_the_results": {"notes": ["Spin–orbit coupling doesn't change the gap in r²SCAN on this structure, and so is taken not to change HSE06's.", "The remaining notes are on the crystal's structure and ground state.", "Learned potentials relaxed some other structures of this formula and put them higher, and DFT didn't calculate them, so one may still be lower."], "on_the_method": {"known_error": "In our tests on 19 crystals other than halides to which it gave over 6 eV, HSE06 missed the measured gap, mostly an edge of absorption, by 0.65 eV on average, and was usually too narrow."}}, "run_times": {"this_property": ["HSE06 single point with band energies (24 atoms, 3×3×3 k-mesh, bands at 6 k-points): 36 s on 16 vCPUs (AMD EPYC).", "r²SCAN+SOC single point with band energies (24 atoms, 4×4×4 k-mesh, with a search for the band edges over many further k-points): 42 s on 16 vCPUs (AMD EPYC).", "Together these used 21 vCPU-minutes.", "Of these, the runs added for a study of the band edges with spin–orbit coupling (methods run: r²SCAN+SOC) used 11 vCPU-minutes.", "A calculation may also rest on runs that weren't added for it."]}}